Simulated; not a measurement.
{"formula": "La3Ga2Ge4", "space_group": "C2/m", "property": "optical response and colour of a metal", "method": {"name": "r²SCAN", "program": "dft", "known_error": "In our tests on 21 metals, its reflectance near 633 nm missed the measured one by 4 percentage points in the median, but by 19 to 28 in copper, TiN and AuAl₂, and in an earlier test by 38 in VN."}, "notes": ["The spectrum is that of independent particles, without local fields or spin–orbit coupling. The free electrons' damping isn't calculated, but taken as 0.1 eV. The transitions between bands are smeared by 0.1 eV, and their lifetimes, which would smooth peaks and dips, are left out.", "A reflectance is a flat surface's at normal incidence, and the colour is that of its mirror reflection in daylight. They and ε are means over polarisations. The film is free-standing and has that mean ε, and the sunlight is AM1.5G. The sphere is far smaller than the wavelength, and a value for a range is a mean over photon energy. The dip is the lowest clear local minimum from 390 to 750 nm, and its place is only rough.", "r²SCAN misplaces the f levels of La, so the transitions from or to them are unreliable.", "The lowest plasmon is taken as the first energy at which ε₁ rises through zero with an ε₂ under 2, or under 5 if that zero is sharp. The strongest peak of energy loss can lie far higher. Over 8 eV ε₁ often grazes zero, so the plasmon can be many eV wide, and another zero could have counted. Its energy hasn't been tested against measurement."], "caution": "The crystal's structure or ground state is in some doubt; see the notes after the results.", "structure": {"cell": {"a": 11.678, "b": 4.279, "c": 8.64, "beta": 96.32}, "sites": [["La", "2a", 0, 0, 0], ["La", "4i", 0.3323, 0, 0.3314], ["Ga", "4i", 0.3611, 0, 0.6918], ["Ge", "4i", 0.0323, 0, 0.3637], ["Ge", "4i", 0.2995, 0, 0.964]], "relaxed_in": "r²SCAN", "starting_structure": "a calculated one from the Alexandria database"}, "values": {"unscreened_plasma_energy_of_free_electrons_eV": 3.66, "least_unscreened_plasma_energy_over_polarisations_eV": 2.88, "polarisation_of_plasmon_and_onset": "in the direction in which the crystal conducts best", "lowest_plasmon_eV": 13.27, "interband_onset_eV": null, "reflectance_percent": {"450 nm": 45, "550 nm": 48, "633 nm": 51, "650 nm": 51}, "permittivity_at_633_nm": {"ε1": 1.5, "ε2": 18}, "dip_in_reflectance": {"wavelength_nm": 460, "reflectance_percent": 45}, "interband_ε2": {"0.5 eV": 40, "0.75 eV": 29, "1 eV": 27, "1.25 eV": 24, "1.5 eV": 23, "2 eV": 18, "3 eV": 16, "5 eV": 8.2}, "colour_CIELAB": {"L*": 75, "a*": 1, "b*": 3, "C*": 3}, "sunlight_absorbed_by_an_opaque_piece_percent": 46, "daylight_through_a_10_nm_film_percent": 27, "width_of_hyperbolic_range_eV": 0.0, "absorption_of_a_small_sphere_in_water_um2_per_um3": {"400 to 700 nm": 14, "700 to 1350 nm": 5.5}, "mean_interband_ε2_from_800_to_2500_nm": 27}, "ground_state": {"method": "r²SCAN", "program": "dft", "energy_above_hull_meV_per_atom": 31, "magnetic_order": "none"}, "notes_on_the_results": {"notes": ["The free electrons' plasma energy is 3.66 eV (4.2 along b, 3.8 at 18° from c and 2.9 at 24° from a). The plasmon is given for light polarised in the direction in which the crystal conducts best. That polarisation's ε₁ first rises through zero at 1.98 eV, but with an ε₂ of 19 that is too damped to count as a plasmon. The lowest zero that is sharp, or has little loss, is the plasmon at 13.27 eV.", "For light polarised in the direction in which the crystal conducts best, the ε₂ of the transitions between bands is already over 1 at 0.3 eV, the lowest energy that is looked at, so no onset is given. A clear window, in which it stays under 1 just above the plasmon, is looked for only where the plasmon lies under 5 eV.", "At 633 nm, depending on the polarisation, the reflectance runs from 47 to 53%, a contrast of 6 points.", "The absorption of a small sphere of it in water has no strong, clear peak between 0.5 and 5 eV, but rises to 63 μm² per μm³ by 5 eV. The sphere's plasmon needs ε₁ near −3.5 and a small ε₂.", "From 0.66 eV to 1.97 eV, ε₁ is negative for one polarisation and positive for another, and that is the widest of several such stretches. But to count as hyperbolic it has to be larger in size than ε₂ in both, and no such range is 0.05 eV wide. Within that stretch it comes nearest at 0.82 eV, where ε is −12 + 35i along b and 7.1 + 21i at 46° from a.", "The remaining notes are on the crystal's structure and ground state.", "The crystal's relaxation moved far from the starting structure."]}, "run_times": {"this_property": ["r²SCAN single point with independent-particle optics (9 atoms, 300 k-points, 157 bands, k·p interpolation between the k-points): 3.6 min on 4 vCPUs (Intel Xeon)."]}}